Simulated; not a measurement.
{"formula": "Tl4ThSe4", "space_group": "C2/m", "property": "spin–orbit splittings at the band edges", "method": {"name": "r²SCAN with spin–orbit coupling", "program": "dft", "known_error": "In our tests on 11 semiconductors with no atom heavier than tellurium, r²SCAN's split-off energies were typically 5% under the measured ones (in Carrier and Wei, arXiv:cond-mat/0403409), while its gaps are usually too narrow, and its spin splittings have had only one test against measurement (Sakano et al., arXiv:1205.3005)."}, "notes": ["The bands, and so the gap, were made self-consistent with spin–orbit coupling, with no atom moved.", "The crystal has an inversion, which with time reversal keeps every level twofold, so no band's spins are split.", "Coordinates of k are in the reciprocal axes of the conventional cell.", "The remaining notes are on the crystal's structure and ground state.", "The gap in r²SCAN+rVV10 is typically 20 to 30% too narrow, by our tests.", "With spin–orbit coupling a gap in r²SCAN+rVV10 is usually too narrow, so it needn't be nearer the real one than the gap without."], "values": {"r²SCAN_gap_without_the_coupling_eV": 1.59, "r²SCAN_gap_with_the_coupling_eV": 1.44, "valence_top_at": "Γ", "conduction_bottom_at": "near k = (0.85, 0.42, −0.58)", "valence_spin_splitting_meV": 0, "valence_spin_splitting_coefficient_α_eV_Å": 0, "conduction_spin_splitting_meV": 0, "conduction_spin_splitting_coefficient_α_eV_Å": 0}, "structure": {"cell": {"a": 14.065, "b": 4.335, "c": 10.665, "beta": 120.56}, "sites": [["Tl", "4i", 0.1872, 0, 0.7553], ["Tl", "4i", 0.4195, 0, 0.5985], ["Th", "2a", 0, 0, 0], ["Se", "4i", 0.1748, 0, 0.3009], ["Se", "4i", 0.3885, 0, 0.0599]], "relaxed_in": "r²SCAN+rVV10", "starting_structure": "a calculated one from the Alexandria database"}, "ground_state": {"method": "r²SCAN+rVV10", "program": "dft", "energy_above_hull_meV_per_atom": 0, "magnetic_order": "none"}, "notes_on_the_results": {"notes": ["Without the coupling, neither edge is a threefold level that lies clear of the other bands, so no split-off energy is given."]}, "run_times": {"this_property": ["r²SCAN single point, 2 runs (9 atoms): 12 s (36 k-points) and 23 s (144 k-points) on 4 vCPUs (Intel Xeon).", "r²SCAN single point with band energies (9 atoms, 36 k-points, bands at 87 k-points): 12 s on 16 vCPUs (Intel Xeon).", "r²SCAN single point with band energies, 4 runs (9 atoms, 36 k-points): from 12 s (bands at 11 k-points) to 18 s (bands at 31 k-points) on 4 vCPUs (Intel Xeon), summing to 59 s.", "r²SCAN+SOC single point with band energies (9 atoms, 36 k-points, with a search for the band edges over many further k-points): 18 s on 16 vCPUs (Intel Xeon).", "Together these used 14 vCPU-minutes."]}}